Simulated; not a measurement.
{"formula": "MgBe13", "space_group": "Fm-3c", "property": "relaxed structure and formation energy", "method": {"name": "r²SCAN", "program": "dft", "known_error": "On alloys and other crystals with few anions or none in our tests, it missed measured formation enthalpies by 0.05 eV per atom and volumes by 1.5% on average. Its competing phases and elements may have used one too. Put on one zero, their energies agreed within 0.13 meV per atom in nine of ten, but about one magnetic run in fifty ended in another state."}, "notes": ["A learned potential took the relaxation's first steps, and DFT finished it. No distortion of lower symmetry was looked for, except any that an order of spins or orbitals brings, so the crystal may be unstable against one.", "The hull is built from a list of measured and predicted phases of these elements, in the same method. Most of those were relaxed by a learned potential and then loosely by DFT, which in a few left the potential's cell as it was.", "The states at the Fermi level are averaged over about 0.1 eV.", "A label such as Be1 counts that element's sites, in the structure's order.", "The formation energy is relative to hcp Mg and hcp Be.", "Our list of phases has no other structure of this formula, so none was compared."], "structure": {"cell": {"a": 10.084}, "sites": [["Mg", "8a", 0.25, 0.25, 0.25], ["Be", "8b", 0, 0, 0], ["Be", "96i", 0, 0.1126, 0.1777]], "relaxed_in": "r²SCAN", "before_relaxation": {"source": "a calculated one from the Materials Project", "space_group": "Fm-3c", "cell": {"a": 10.097}, "sites": [["Mg", "8a", 0.25, 0.25, 0.25], ["Be", "8b", 0, 0, 0], ["Be", "96i", 0, 0.1125, 0.1778]]}}, "values": {"formation_energy_eV_per_atom": 0.0, "energy_above_hull_meV_per_atom": 0, "cohesive_energy_eV_per_atom": 3.65, "band_gap_eV": 0.0, "states_at_fermi_level_per_eV_per_atom": 0.1, "unenhanced_sommerfeld_coefficient_mJ_per_K2_per_mol_of_atoms": 0.24, "density_g_per_cm3": 1.83, "volume_Å3_per_atom": 9.16, "magnetic_order": "none", "dimensions_of_bonding": 3, "is_polar": false, "nearest_neighbours_Å": {"Be–Be": 2.12, "Mg–Be": 2.97}, "neighbours": {"Mg": "24 Be at 2.97 Å", "Be1": "12 Be at 2.12 Å [icosahedron]", "Be2": "10 Be at 2.12 to 2.27 Å and 2 Mg at 2.97 Å"}, "lowest_mixture_of_other_formulas": [{"formula": "Be", "share_of_atoms": 0.929}, {"formula": "Mg", "share_of_atoms": 0.071}], "energy_above_that_mixture_meV_per_atom": 0}, "measured": ["Measured: density 1.788 g/cm³ (X-ray density).", "Measured: density 1.79 g/cm³ (298 K)."], "notes_on_the_results": {"notes": ["The relaxed crystal is itself among the listed phases, one from the Materials Project, and the Materials Project or the COD lists a sample in its space group.", "No moments survive from a start with parallel spins."]}, "run_times": {"relaxation_and_ground_state": ["r²SCAN single point, 3 runs (28 atoms): from 6 s (5×5×5 k-mesh, spin-polarised, light settings) to 14 s (4×4×4 k-mesh, spin-polarised) on 4 vCPUs (AMD EPYC), summing to 26 s.", "r²SCAN relaxation, 2 runs (28 atoms): 7 s (7×7×7 k-mesh, 4 steps) and 8 s (6×6×6 k-mesh, 6 steps) on 16 vCPUs (AMD EPYC).", "r²SCAN single point with band energies (28 atoms, 6×6×6 k-mesh, bands at 47 k-points): 7 s on 16 vCPUs (AMD EPYC).", "Together these used 7.6 vCPU-minutes."]}}